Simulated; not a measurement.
{"formula": "NaYTe4O10", "space_group": "P4_2/nbc", "property": "effective masses", "method": {"name": "r²SCAN without spin–orbit coupling or phonons, as the bare bands' conductivity masses, averaged over each edge's carriers at 300 K", "program": "The DFT code and BoltzTraP2 26.3.1", "known_error": "We have no test on bands as narrow as its holes', whose masses depend strongly on the functional, and whose real carriers often hop as small polarons, while in our tests the electrons' masses of 12 semiconductors were 8% off HSE06's."}, "notes": ["A carrier's mass is the harmonic mean over directions.", "The distance to the next band is the least at one k-point, among the states within 0.1 eV of the edge.", "Spin–orbit coupling on its heavy atoms can change the masses markedly.", "Coordinates of k are in the reciprocal axes of the conventional cell.", "The remaining notes are on the crystal's structure and ground state.", "The gap in r²SCAN is typically 20 to 30% too narrow, by our tests."], "caution": "Some of these results are doubtful; see the notes after them.", "structure": {"origin_choice": 2, "cell": {"a": 8.987, "c": 13.429}, "sites": [["Na", "4c", 0.25, 0.25, 0.25], ["Y", "4a", 0.25, 0.25, 0], ["Te", "16k", 0.0343, 0.5574, 0.1208], ["O", "8j", 0.5473, 0.5473, 0.25], ["O", "16k", 0.0299, 0.1245, 0.9477], ["O", "16k", 0.0936, 0.1695, 0.3716]], "relaxed_in": "r²SCAN", "starting_structure": "a measured one from the Crystallography Open Database"}, "values": {"electron_mass_mₑ": 0.58, "electron_masses_by_direction_mₑ": {"in the ab plane": 1.3, "along c": 0.27}, "electron_density_of_states_mass_mₑ": 0.75, "effective_density_of_conduction_states_at_300_K_per_cm3": 1.6e+19, "conduction_bottom_at": "Γ", "distance_to_the_next_conduction_band_eV": 0.33, "hole_mass_mₑ": 8.5, "hole_masses_by_direction_mₑ": {"in the ab plane": 9.8, "along c": 6.8}, "hole_density_of_states_mass_mₑ": 9.0, "effective_density_of_valence_states_at_300_K_per_cm3": 6.8e+20, "valence_top_at": "Γ", "distance_to_the_next_valence_band_eV": 0.0}, "ground_state": {"method": "r²SCAN", "program": "dft", "energy_above_hull_meV_per_atom": 0, "magnetic_order": "none"}, "notes_on_the_results": {"notes": ["With spin–orbit coupling the valence top is at a point near k = (0, 0, 0.25), so the holes' masses may differ from these."]}, "run_times": {"this_property": ["r²SCAN single point with band energies, 6 runs (64 atoms, 8 k-points): from 20 s (bands at 24 k-points) to 8.3 min (bands at 320 k-points) on 16 vCPUs, summing to 17 min.", "r²SCAN single point with band energies (64 atoms, 8 k-points, bands at 1 k-point): 42 s on 4 vCPUs (Intel Xeon).", "BoltzTraP2, band interpolation and Boltzmann transport (64 atoms, 14 bands, 342 irreducible k-points): 8 s on 4 vCPUs (Intel Xeon).", "Together these used 4.5 vCPU-hours."]}}